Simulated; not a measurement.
{"formula": "TaFeRhZn", "space_group": "F-43m", "property": "Bader charges", "method": {"name": "r²SCAN, with Bader's analysis of the density", "program": "our DFT code", "known_error": "In our tests on over 100 crystals, our DFT code's and VASP's mean charges of an element differed by 0.01 e in the median, and by about 0.3 e at most, in perchlorates, where our DFT code's match a calculation with all the electrons."}, "notes": ["A Bader charge is not an oxidation state: in a salt it's usually smaller, and in an alloy it also counts how the atoms share the space.", "Our own script averages the atoms' charges, and gives any maximum of the density on a bond between two like atoms of a non-metal or metalloid to those atoms.", "Electrons between the atoms, as in an electride, count as an atom's unless the density has a maximum there.", "The values leave out spin–orbit coupling.", "The remaining notes are on the crystal's structure and ground state.", "r²SCAN puts the magnetic metals Cr, Fe and Co too low in energy beside many of their compounds, so one that has been made can seem unstable, most of all where that element is among its competing phases.", "r²SCAN can give a metal moments that are too large, or that the real one lacks, and can choose the wrong order."], "caution": "The crystal's structure or ground state is in some doubt; see the notes after the results.", "structure": {"cell": {"a": 6.065}, "sites": [["Ta", "4a", 0, 0, 0], ["Fe", "4c", 0.25, 0.25, 0.25], ["Rh", "4d", 0.75, 0.75, 0.75], ["Zn", "4b", 0.5, 0.5, 0.5]], "relaxed_in": "r²SCAN", "starting_structure": "a calculated one from the Open Quantum Materials Database"}, "values": {"mean_charges_e": {"Ta": 1.2, "Fe": -0.19, "Rh": -1.15, "Zn": 0.13}, "mean_basin_volumes_Å3": {"Ta": 13.6, "Fe": 12.8, "Rh": 17.7, "Zn": 11.7}}, "ground_state": {"method": "r²SCAN", "program": "our DFT code", "energy_above_hull_meV_per_atom": 98, "magnetic_order": "antiferromagnetic"}, "notes_on_the_results": {"notes": ["The remaining notes are on the crystal's structure and ground state.", "In its magnetic order, a distortion strains the crystal by up to 1.1%, which is averaged out in the structure that is given."]}, "run_times": {"this_property": ["Our DFT code, r²SCAN single point with Bader charges, with its SCF unconverged (8 atoms, 768 k-points, spin-polarised): 10 min on 4 vCPUs (AMD EPYC).", "Our DFT code, r²SCAN single point with Bader charges (8 atoms, 768 k-points, spin-polarised): 91 s on 16 vCPUs (AMD EPYC).", "Together these used 65 vCPU-minutes."]}}